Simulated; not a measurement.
{"formula": "Rh2AsO6", "space_group": "P4_2/mnm", "property": "magnetocrystalline anisotropy and orbital moments", "method": {"name": "r²SCAN with spin–orbit coupling, by second variation with a local stand-in for r²SCAN's exchange–correlation kernel in the spins' response", "program": "dft", "known_error": "On 20 ferromagnetic metals in our tests, given their measured structures and orders, it had the measured easy direction for 15 and the anisotropy constant within a factor of two for 10, but another order can reverse its sign."}, "notes": ["These values belong to the calculated collinear order, which may well not be the real one, and another order would have others.", "The finest k-mesh has 1,728 points, with 106 empty bands and a smearing of 0.1 eV.", "An element's sites are numbered as they come in the structure.", "The remaining notes are on the crystal's structure and ground state.", "Without a U, r²SCAN can turn an insulating oxide or halide with moments into a metal.", "r²SCAN can give a metal moments that are too large, or that the real one lacks, and can choose the wrong order."], "values": {"anisotropy_constant_MJ_per_m3": null}, "structure": {"cell": {"a": 4.465, "c": 9.041}, "sites": [["Rh", "4e", 0, 0, 0.3328], ["As", "2a", 0, 0, 0], ["O", "4f", 0.2932, 0.2932, 0], ["O", "8j", 0.3115, 0.3115, 0.3416]], "relaxed_in": "r²SCAN", "starting_structure": "a calculated one from the Alexandria database"}, "ground_state": {"method": "r²SCAN", "program": "dft", "energy_above_hull_meV_per_atom": 0, "magnetic_order": "ferromagnetic"}, "notes_on_the_results": {"notes": ["None of the figures below is given as a value, since it is an oxide or a halide that comes out as a metal, which is often false and then spoils the anisotropy.", "Spin–orbit coupling is added to the collinear state by second variation. In r²SCAN the spin moments within atomic spheres are Rh 0.24, O1 0.06, O2 0.06 μB. The net spin moment gives μ₀M = 0.12 T.", "The easy axis comes out as c. Spins at right angles to it, along a, cost 0.326 meV per magnetic atom more, so K = 1.16 MJ/m³, to within about 0.24 from the k-points and their smearing.", "Orbital moments within atomic spheres, in second variation, with the spins along c and then along a, and positive where parallel to the atom's spin: Rh 0.016 and 0.020; O2 0.004 and 0.002 μB."]}, "run_times": {"this_property": ["r²SCAN single point with force-theorem magnetic anisotropy, 2 runs (18 atoms, 216 k-points, spin-polarised): 67 s and 86 s (1,728-point k-mesh for the non-self-consistent bands) on 16 vCPUs (Intel Xeon).", "pymatgen, Ewald sums of magnetic dipoles: 1 s on 4 vCPUs (AMD EPYC).", "Together these used 41 vCPU-minutes."]}}